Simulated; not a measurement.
{"formula": "CsH2", "space_group": "C2/m", "property": "electric field gradients and quadrupole couplings", "method": {"name": "r²SCAN", "program": "dft", "known_error": "In our tests on 74 crystals, 83 quadrupole couplings of various elements lay typically 10% from the measured ones, and within 25% four times in five, though small ones can be far off."}, "notes": ["The gradients are for atoms at rest. Vzz is the tensor's principal value of largest size. A coupling is the size of eQVzz/h, for the isotope's tabulated quadrupole moment Q (Stone, IAEA, INDC(NDS)-0833, 2021). A site's number counts its element's sites in the structure's order.", "Our tests had no ²H.", "The remaining notes are on the crystal's structure and ground state.", "The gap in r²SCAN is typically 20 to 30% too narrow, by our tests."], "values": {"sites": {"Cs": {"Vzz_1e21_V_per_m2": 3.39, "asymmetry": 0.0, "Vzz_axis": "at 19° to the line to its nearest atom, an H", "isotope": "133Cs", "quadrupole_coupling_size_MHz": 0.281, "highest_NQR_line_MHz": 0.06}, "H1": {"Vzz_1e21_V_per_m2": -0.012, "asymmetry": 0.38, "isotope": "2H", "quadrupole_coupling_size_MHz": 0.0009, "highest_NQR_line_MHz": 0.0007}, "H2": {"Vzz_1e21_V_per_m2": 2.96, "asymmetry": 0.0, "isotope": "2H", "quadrupole_coupling_size_MHz": 0.205, "highest_NQR_line_MHz": 0.153}}}, "structure": {"cell": {"a": 8.606, "b": 5.699, "c": 6.342, "beta": 93.22}, "sites": [["Cs", "4i", 0.1689, 0, 0.2523], ["H", "4i", 0.191, 0, 0.7535], ["H", "4i", 0.4638, 0, 0.9637]], "relaxed_in": "r²SCAN", "starting_structure": "a calculated one from the Alexandria database"}, "ground_state": {"method": "r²SCAN", "program": "dft", "energy_above_hull_meV_per_atom": 16, "magnetic_order": "none"}, "run_times": {"this_property": ["r²SCAN single point with electric field gradients (6 atoms, 245 k-points): 9 s on 4 vCPUs (Intel Xeon)."]}}